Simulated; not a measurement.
{"formula": "FeC6O2N6H8", "space_group": "C2/m", "property": "relaxed structure and formation energy", "method": {"name": "r²SCAN+rVV10", "program": "dft", "known_error": "On molecular and organic crystals with hydrogen in our tests, none with a Hubbard U, it put 14 formation energies 0.1 eV per atom below their measured enthalpies, and made volumes 5% too small, on average. Its competing phases and elements may have used one too. Put on one zero, their energies agreed within 0.13 meV per atom in nine of ten, but about one magnetic run in fifty ended in another state."}, "notes": ["The hull is built from a list of measured and predicted phases of these elements, in the same method. Most of those were relaxed by a learned potential and then loosely by DFT, which in a few left the potential's cell as it was.", "In our tests the cohesive energies of 22 transition metals missed by 0.4 eV per atom on average, and a compound carries its elements' errors in proportion.", "The formation energy leaves out zero-point energy, which matters with so much hydrogen.", "An organic compound can lie far above the hull and still keep, since its bonds change only over high barriers.", "A label such as C1 counts that element's sites, in the structure's order.", "The formation energy is relative to ferromagnetic bcc Fe, graphite, O₂ molecules, N₂ molecules and H₂ molecules.", "Its gap is called direct or indirect in the zone of the magnetic cell, which is twice as large as the crystal's primitive cell and folds its bands.", "Without a U, the gap in r²SCAN+rVV10 of a compound with moments on an open d shell can be several times too narrow.", "r²SCAN+rVV10 can choose the wrong magnetic order, or give one to a crystal that really has none."], "values": {"formation_energy_eV_per_atom": -0.127, "energy_above_hull_meV_per_atom": 306, "cohesive_energy_eV_per_atom": 4.66, "band_gap_eV": 1.12, "gap_is_direct": true, "least_direct_gap_eV": 1.12, "density_g_per_cm3": 1.73, "volume_Å3_per_atom": 10.52, "magnetic_order": "antiferromagnetic", "kind_of_order_is_decided_in_this_method": true, "net_moment_μB_per_formula_unit": 0.0, "dimensions_of_bonding": 1, "is_polar": false, "nearest_neighbours_Å": {"O–H": 0.98, "C–H": 1.09, "C–N": 1.17, "Fe–O": 2.08}, "neighbours": {"Fe": "2 O at 2.08 Å and 4 N at 2.11 Å [FeO₂N₄ octahedron]", "C1": "3 H at 1.09 Å and 1 O at 1.43 Å", "C2": "2 N at 1.17 and 1.30 Å (175° apart)", "O": "1 H at 0.98 Å, 1 C at 1.43 Å and 1 Fe at 2.08 Å (C–O–Fe 131°)", "N1": "2 C at 1.30 Å (120° apart)", "N2": "1 C at 1.17 Å and 1 Fe at 2.11 Å (C–N–Fe 158°)", "H1 and H3": "1 C at 1.09 Å", "H2": "1 O at 0.98 Å, facing 1 N at 1.75 Å (O–H···N 174°)"}, "lowest_mixture_of_other_formulas": [{"formula": "C3H6N6", "space_group": "P2_1/c", "share_of_atoms": 0.543, "formation_energy_eV_per_atom": -0.23}, {"formula": "NH4CH2O2N", "space_group": "Ibam", "share_of_atoms": 0.159, "formation_energy_eV_per_atom": -0.731, "structure_is_from": "the Materials Project"}, {"formula": "C", "share_of_atoms": 0.138}, {"formula": "Fe3O4", "space_group": "Fd-3m", "share_of_atoms": 0.101, "formation_energy_eV_per_atom": -1.677, "structure_is_from": "the Materials Project"}, {"formula": "NH3", "space_group": "P2_13", "share_of_atoms": 0.058, "formation_energy_eV_per_atom": -0.365, "structure_is_from": "the Materials Project"}], "energy_above_that_mixture_meV_per_atom": 306}, "structure": {"cell": {"a": 11.922, "b": 7.385, "c": 6.346, "beta": 120}, "sites": [["Fe", "2a", 0, 0, 0], ["C", "4i", 0.2325, 0, 0.8823], ["C", "8j", 0.0831, 0.3473, 0.353], ["O", "4i", 0.1869, 0, 0.0523], ["N", "4i", 0.3758, 0, 0.5308], ["N", "8j", 0.0518, 0.2045, 0.264], ["H", "4i", 0.148, 0, 0.7003], ["H", "4i", 0.259, 0, 0.2216], ["H", "8j", 0.2097, 0.3786, 0.0936]], "relaxed_in": "r²SCAN+rVV10", "before_relaxation": {"source": "a measured one from the Crystallography Open Database", "space_group": "C2/m", "cell": {"a": 12.225, "b": 7.392, "c": 6.461, "beta": 120.12}, "sites": [["Fe", "2a", 0, 0, 0], ["C", "4i", 0.2244, 0, 0.8782], ["C", "8j", 0.0855, 0.348, 0.3573], ["O", "4i", 0.182, 0, 0.0475], ["N", "4i", 0.3731, 0, 0.5213], ["N", "8j", 0.0545, 0.2098, 0.2642], ["H", "4i", 0.153, 0, 0.713], ["H", "4i", 0.241, 0, 0.177], ["H", "8j", 0.224, 0.406, 0.101]]}}, "measured": ["Measured at 123 K: a = 12.225 Å, b = 7.392 Å, c = 6.461 Å and β = 120.12° (Batten et al., Journal of the Chemical Society, Dalton Transactions, 1999; COD 7027512). The relaxed volume is 4.2% smaller. In the measured cell, the relaxed fractional coordinates put every atom but H within 0.09 Å of its measured place, and every H within 0.26 Å. A measured place of H is often rough, above all where it was found with X-rays, which hardly see H and put it too near the atom that it is bonded to."], "notes_on_the_results": {"notes": ["DFT reaches this structure both by itself and after a learned potential has taken the relaxation's first steps. No distortion of lower symmetry was looked for, except any that an order of spins or orbitals brings, so the crystal may be unstable against one.", "The strongest bonds, judged by their lengths, form chains, and the shortest contact between those is N–H at 1.75 Å. Between atoms other than H it is O–N at 2.73 Å.", "No other structure of this formula was found to lie lower."]}, "run_times": {"relaxation_and_ground_state": ["The learned potential PET-OMat, first guess at the structure, which DFT may not use (23 atoms): 16 s on 4 vCPUs (Intel Xeon).", "r²SCAN+rVV10 single point, 15 runs: from 5 s (23 atoms, 75 k-points, spin-polarised, light settings) to 17 s (23 atoms, 192 k-points, spin-polarised) on 16 vCPUs, summing to 2.4 min.", "r²SCAN+rVV10 relaxation, 9 runs: from 9 s (23 atoms, 168 k-points, 2 steps) to 30 s (23 atoms, 72 k-points, spin-polarised, 13 steps) on 16 vCPUs (AMD EPYC), summing to 2.4 min.", "r²SCAN+rVV10 single point with band energies, 2 runs (46 atoms, 90 k-points, spin-polarised): 36 s (bands at 45 k-points) and 59 s (bands at 107 k-points) on 16 vCPUs (AMD EPYC).", "Together these used 1.7 vCPU-hours."]}}